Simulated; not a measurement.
{"formula": "CsMoO3(IO3)", "space_group": "Pna2_1", "property": "electronic permittivity and Born charges", "method": {"name": "HSE06 perturbation theory, with the ions held, on the structure from r²SCAN", "program": "dft", "known_error": "In our tests of HSE06 on 19 crystals without moments, the electronic permittivity was typically 2% from the measured one, and at worst 35% too low."}, "notes": ["The indices and the reflectance, at normal incidence, hold well below the gap and above the vibrations, and the polarisability is by Clausius and Mossotti's relation. A single permittivity is a mean over directions, and the single index and the reflectance follow from the mean electronic permittivity. The principal indices are listed lowest first, and the birefringence is their spread.", "Tensors have x along a and y in the plane of a and b, and a Born tensor is that of the atom at its site's listed position, with a row for each direction of the field. An element's sites are numbered in the structure's order.", "The structure's stability wasn't tested in HSE06.", "The values leave out spin–orbit coupling.", "The remaining notes are on the crystal's structure and ground state.", "The gap in r²SCAN is typically 20 to 30% too narrow, by our tests."], "values": {"electronic_permittivity": 3.57, "refractive_index": 1.89, "principal_refractive_indices": [1.848, 1.908, 1.916], "birefringence": 0.068, "reflectance_below_the_gap": 0.095, "electronic_polarisability_Å3_per_formula_unit": 17.1, "electronic_permittivity_tensor": [[3.64, 0, 0], [0, 3.41, 0], [0, 0, 3.67]], "born_charges_e": [{"site": "Cs", "mean": 1.43, "tensor": [[1.5, 0.02, -0.01], [-0.14, 1.47, -0.11], [0.03, -0.04, 1.32]]}, {"site": "Mo", "mean": 6.13, "tensor": [[5.35, 0.32, 0.31], [-0.33, 4.75, -0.13], [-0.71, -0.57, 8.3]]}, {"site": "I", "mean": 3.88, "tensor": [[4.89, 0.34, -0.76], [0.54, 3.91, -0.51], [-0.44, 0.04, 2.84]]}, {"site": "O1", "mean": -2.81, "tensor": [[-0.99, -0.18, -0.6], [-0.1, -1.27, 0.4], [-0.51, 0.58, -6.17]]}, {"site": "O2", "mean": -1.7, "tensor": [[-3.11, -0.3, 0.17], [-0.2, -1.17, 0.04], [-0.39, -0.18, -0.82]]}, {"site": "O3", "mean": -1.6, "tensor": [[-1.81, -0.99, 0.45], [-0.89, -1.66, 0.36], [0.4, 0.42, -1.33]]}, {"site": "O4", "mean": -1.88, "tensor": [[-1.79, -1.24, 0.79], [-0.83, -2.25, 0.74], [0.21, 0.4, -1.6]]}, {"site": "O5", "mean": -1.78, "tensor": [[-2.41, 1.11, -0.43], [1.22, -1.49, 0.5], [-0.36, 0.61, -1.43]]}, {"site": "O6", "mean": -1.68, "tensor": [[-1.64, 0.76, 0.26], [0.94, -2.29, -0.73], [0.16, -0.39, -1.1]]}]}, "structure": {"cell": {"a": 7.926, "b": 10.492, "c": 7.44}, "sites": [["Cs", "4a", 0.0151, 0.1225, 0], ["Mo", "4a", 0.0063, 0.4718, 0.2302], ["I", "4a", 0.2255, 0.7393, 0.0571], ["O", "4a", 0.0569, 0.51, 0.9683], ["O", "4a", 0.0727, 0.1582, 0.5457], ["O", "4a", 0.1385, 0.6425, 0.671], ["O", "4a", 0.1399, 0.6546, 0.2544], ["O", "4a", 0.1896, 0.3862, 0.2619], ["O", "4a", 0.2165, 0.3835, 0.6767]], "relaxed_in": "r²SCAN", "starting_structure": "a measured one from the Crystallography Open Database"}, "ground_state": {"method": "r²SCAN", "program": "dft", "energy_above_hull_meV_per_atom": 0, "magnetic_order": "none"}, "run_times": {"this_property": ["HSE06 single point (36 atoms, 8 k-points): 52 s on 16 vCPUs (Intel Xeon).", "HSE06 DFPT permittivity and Born charges with their ground state (36 atoms, 8 k-points, further k-points of its own for the field's response): 3.8 min on 32 vCPUs (Intel Xeon).", "Together these used 2.2 vCPU-hours."]}}